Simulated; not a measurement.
{"formula": "YNiGa4", "space_group": "Cmcm", "property": "Seebeck coefficient against doping and temperature", "of": {"carriers": "electrons"}, "method": {"name": "Boltzmann equation at a constant relaxation time, on r²SCAN's bands with spin–orbit coupling", "program": "The DFT code and BoltzTraP2 26.3.1", "known_error": "In our tests on six undoped semimetals at 300 K, it had the wrong sign in four, and missed the measured coefficients by 9 to 177 μV/K. In later tests with the DFT code on ScAs and WSi₂, whose bands overlap by over 1 eV, it had the right signs, and missed their small coefficients by up to 7 μV/K. Our only test on a doped crystal whose bands overlap by over 0.1 eV in r²SCAN was Cu₃SbSe₄, which is really a semiconductor, and there it missed measured coefficients by up to 340 μV/K."}, "notes": ["Each mass is that of one parabolic band with as many electrons and the same conductivity or Seebeck coefficient. Those are of the electrons alone, and count the undoped crystal's own among them. The Seebeck mass is null where no such band was found.", "The values without an axis are for grains of all orientations side by side.", "While one sign of carrier conducts, the coefficient depends on how the relaxation time changes with energy, and not on its length. The second set of values has scattering in proportion to the density of states, which in doped crystals missed measurements by more, nearly always falling short, and sometimes had the wrong sign. Among undoped semimetals it had the measured sign in CoSi, NbP, NbAs, TaAs and ScAs, but on r²SCAN's bands not in Fe₂VAl.", "Doping only moves the Fermi level in the static crystal's bands, which is crude at 10²¹ per cm³. Phonon drag and polarons are left out, and whether the crystal can be so doped or so heated isn't calculated."], "caution": "Some of these results are doubtful; see the notes after them.", "structure": {"cell": {"a": 4.06, "b": 15.184, "c": 6.543}, "sites": [["Y", "4c", 0, 0.3815, 0.25], ["Ni", "4c", 0, 0.7242, 0.25], ["Ga", "4a", 0, 0, 0], ["Ga", "4c", 0, 0.5717, 0.25], ["Ga", "8f", 0, 0.1865, 0.0524]], "relaxed_in": "r²SCAN", "starting_structure": "a calculated one from the Materials Project"}, "values": {"seebeck_coefficient_microvolt_per_K": null}, "ground_state": {"method": "r²SCAN", "program": "dft", "energy_above_hull_meV_per_atom": 8, "magnetic_order": "none"}, "notes_on_the_results": {"notes": ["The interpolation misses further points by about 33 meV and puts a band edge 60 meV beyond every calculated level, which is more than our check allows. So the figures are only a guide, and aren't counted as this crystal's values.", "The undoped crystal's own electrons and holes change the coefficient by 10 μV/K or more up to 10²¹ per cm³ at 300 K, up to 10²¹ at 600 K and up to 10²¹ at 900 K, and the second set's often at heavier doping and lower temperature too. Those values, of which some even have their sign reversed, hang on the overlap, and on giving electrons and holes the same relaxation time.", "The bands have an overlap of 2.41 eV, against an overlap of 2.38 eV without spin–orbit coupling. A narrow gap or an overlap can change much with the method, and these results with it.", "Within 0.3 eV of their bottom, the conduction bands have minima at the zone-boundary point k = (0.5, 0.5, 0) (2 valleys). Here k is in the reciprocal axes of the conventional cell. Valleys with a barrier of under 15 meV between them count as one.", "BoltzTraP2 interpolated the bands from 775 k-points that symmetry leaves distinct, and misses further points in and around the overlap by about 33 meV.", "If the real crystal has a gap, even HSE06 may leave it too narrow or closed, since the structure was relaxed without one, which can move the bonds that set it.", "The undoped values hang on the overlap, and the coefficient above all on the assumption that electrons and holes have the same relaxation time.", "No doping that was calculated gives the coefficient the carriers' own sign, so they have no power factor."]}, "run_times": {"this_property": ["r²SCAN+SOC single point with band energies, 7 runs (12 atoms, 320 k-points): from 42 s (bands at 42 k-points) to 69 s (bands at 127 k-points) on 16 vCPUs (AMD EPYC), summing to 7.1 min.", "BoltzTraP2, band interpolation and Boltzmann transport (12 atoms, 19 bands, 775 irreducible k-points): 28 s on 4 vCPUs (Intel Xeon).", "BoltzTraP2, band interpolation and search for valleys (12 atoms, 19 bands, 775 irreducible k-points): 19 s on 4 vCPUs (Intel Xeon).", "Together these used 1.9 vCPU-hours."]}}